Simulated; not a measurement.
{"property": "formation energy and charge levels of a defect in a 2D semiconductor or insulator", "host": "monolayer PtSe₂ (1T)", "formula": "PtSe2", "defect": "Hf on a site of Pt beside an adatom of H", "symbol": "Hf_Pt–H_ad", "series": ["Atoms on a site of Pt, beside an adatom of H, in monolayer PtSe₂, with what is put in changing", "Monolayers with Hf on the site of a cation beside H as an adatom, with the host changing"], "method": "Plane-wave PAW DFT in our DFT code, on a free-standing monolayer that repeats only in its plane, with no symmetry and no vibrations. r²SCAN+rVV10 made 120 rough relaxations in a cell of 36 sites at one k-point, from different sites, remade bonds, random moves and net spins, and from the lowest neutral shapes among 120 relaxations in a learned potential. The search had no starts from the learned potential PET-MAD. In 3,051 other cases its starts gave a neutral form over 0.1 eV (4% of a typical gap) below the other first starts' in 1.0%, and such a form of another defect in 2.4%. That test covered only neutral states. r²SCAN+rVV10 relaxed the lowest few at each charge in the main cell of 75 sites at Γ, and HSE06, which has no dispersion here, relaxed the lowest few of those, and each charge's shape at the next. r²SCAN+rVV10 also tried HSE06's lowest. rev-vdW-DF2 relaxed only r²SCAN+rVV10's lowest, or failing that HSE06's. Each of these three functionals has its own lattice, which is held. Forces were brought under 0.025 eV/Å. The charges from −2 to +2 were tried. The screened hybrid is a single point on HSE06's structure. It is r²SCAN with a share of exact exchange that follows the sheet's calculated screening, from 6% at short range to 100% at long range. Spin–orbit coupling is only in the values that name it, which are single points with any moment along the normal. Each listed charge's lowest state in the main cell was tested by our DFT code's search for lower electronic states. A charged cell is corrected to a lone defect by our own form of the dielectric-slab correction (after Komsa and others, Phys. Rev. X 4, 031044), with r²SCAN+rVV10's static polarisabilities and the far atoms' potentials.", "lab_check_and_known_error": "This kind missed its lab check for levels, sites and ionisation energies, and passed it for the type of doping. The levels were measured by tunnelling in Mo and W dichalcogenides on substrates, while these sheets are free, and are themselves uncertain by 0.1 to 0.35 eV. With spin–orbit shifts added, HSE06's one-electron levels missed 21 measured depths by 0.30 eV on average (14% of the gap, against a mark of 10%), mostly by being shallower, and ordered 87% of clearly different pairs rightly. Its charge transition levels missed 12 by 0.29 eV (15%), the screened hybrid's by 0.27 (14%), and both ordered only 55% rightly. HSE06 had the measured type of doping in 24 of 26 cases, and the site, shape or spin in 10 of 14, some of them measured on thicker crystals, and two hosts' ionisation energies missed by 3% on average. Before doubtful measurements were set aside those were 25 of 29, 10 of 15 and, for three hosts, 6%. No formation energy was checked against a measurement. In r²SCAN+rVV10, and mostly in Mo and W dichalcogenides, a cell about twice as large moved formation energies and levels by 0.02 eV on average (under 1% of the mean energy or gap), though a shallow carrier's can move by 0.2. In that functional VASP repeated 49 formation energies to 0.02 eV on average (0.7% of their mean size), and 99 levels to under 0.01 eV (0.3% of the gap). In 59 cases from across this kind, a search with three times the starts found an HSE06 state that was over 0.1 eV lower (4% of a typical gap) at 10 of 195 charges, by up to 0.85 eV, though at none in a Mo or W dichalcogenide.", "definitions": "A defect counts as named while its guests stay near their sites and no other atom leaves its own by most of a bond. Other defects of the same atoms, such as swaps, weren't searched in full. Charge transition levels are thermodynamic, between the lowest shapes and spins found at each charge, and include the weakly screened energy of charging a sheet in vacuum. Of the band gaps, only the screened hybrid's and G₀W₀'s have that energy too, so a level just beyond another method's edge (a negative depth) can be inside a free sheet's gap. The screened hybrid's depths can be a few tenths of an eV too large, as its gap is mostly wider than G₀W₀'s and lacks spin–orbit coupling. A substrate or a dielectric would narrow the gap, and make donors and acceptors shallower. A carrier spreads over the cell if its mean weight on the outer half of the atoms is over 60% of that on all. A charge that is only such a carrier isn't counted, and a method that doesn't hold a charge has no value for its levels. A defect that is positive at mid-gap acts as a donor, and one that is negative as an acceptor, while a neutral one may still be a deep trap. There two charges are given where a level lies within 0.1 eV, and a neutral defect's spread carrier counts as given up. The screening length is 2π times the in-plane polarisability. One-electron levels are Kohn–Sham eigenvalues above that method's valence band, aligned by the far atoms with no charge correction. They're among the ten bands on either side of the last filled one, less those that spread over the cell. Without spin or spin–orbit coupling each holds two electrons. HSE06's solid reservoirs have r²SCAN+rVV10's cells, which are scaled to its own minimum unless they hold layers, chains or molecules. In a limit that is rich in one of the host's elements, the monolayer sets the other's, and no further compound is considered. A method in which the monolayer is unstable against its elements has no such limits. Heights count from the bent sheet, and nearest atoms are in Å from the defect's middle, with z along the normal. Moments are Hirshfeld's. A small v is a vacancy.", "notes": ["HSE06 suits metals poorly, so its formation energies that rest on metallic Pt are less sure, though the levels don't rest on that. In HSE06, r²SCAN+rVV10 and rev-vdW-DF2 that metal has a cohesion of about 4.9, 6.1 and 5.9 eV an atom.", "At the charge +2, r²SCAN+rVV10 didn't hold a further hole at the defect.", "In r²SCAN+rVV10 the level to the charge -2 lies well inside the conduction band, and isn't listed."], "host_values": {"lattice_constants_Å": {"HSE06": [3.692], "r²SCAN+rVV10": [3.684], "rev-vdW-DF2": [3.719]}, "bonds_in_HSE06_Å": {"Pt–Se": [2.5]}, "band_gap_eV": {"HSE06": 1.98, "screened hybrid": 2.47, "r²SCAN+rVV10": 1.57, "rev-vdW-DF2": 1.3, "r²SCAN+rVV10 with spin–orbit coupling": 1.4, "G₀W₀ from r²SCAN, on HSE06's structure": 2.35}, "valence_band_from_the_vacuum_eV": {"HSE06": -6.13, "screened hybrid": -6.44, "r²SCAN+rVV10": -5.95, "rev-vdW-DF2": -5.86, "r²SCAN+rVV10 with spin–orbit coupling": -5.75}, "static_screening_length_in_r²SCAN+rVV10_Å": 45.9, "formation_energy_eV_per_formula_unit": {"HSE06": -1.55, "r²SCAN+rVV10": -1.06, "rev-vdW-DF2": -0.88}}, "formation_energy_when_neutral_eV": {"from hcp Hf, H₂ gas and fcc Pt": {"HSE06": -1.69, "r²SCAN+rVV10": -1.92, "rev-vdW-DF2": -1.56}, "on the two limits": "They are lower bounds, since a guest's own compounds with the host's elements may form first, which can raise them by several eV.", "Pt-rich, with Hf from hcp Hf and H from H₂ gas": {"HSE06": -1.69, "r²SCAN+rVV10": -1.92, "rev-vdW-DF2": -1.56}, "Se-rich, with Hf from hcp Hf and H from H₂ gas": {"HSE06": -3.24, "r²SCAN+rVV10": -2.98, "rev-vdW-DF2": -2.44}}, "energy_to_part_it_into_its_two_neutral_defects_eV": {"HSE06": 0.06, "r²SCAN+rVV10": 0.04, "rev-vdW-DF2": 0.03}, "charge_with_the_Fermi_level_at_mid_gap": {"HSE06": "+1", "screened hybrid": "+1", "r²SCAN+rVV10": "+1", "rev-vdW-DF2": "+1"}, "charges_stable_within_the_gap": {"HSE06": [1, 0, -1], "screened hybrid": [1, 0, -1]}, "charge_transition_levels": [{"transition": "(+1/0)", "from_the_vacuum_eV": {"HSE06": -4.97, "screened hybrid": -5.02, "r²SCAN+rVV10": -4.99, "rev-vdW-DF2": -4.99, "r²SCAN+rVV10 with spin–orbit coupling": -4.98}, "above_the_valence_band_eV": {"HSE06": 1.16, "screened hybrid": 1.43, "r²SCAN+rVV10": 0.96, "rev-vdW-DF2": 0.87, "r²SCAN+rVV10 with spin–orbit coupling": 0.77}, "below_the_conduction_band_eV": {"HSE06": 0.82, "screened hybrid": 1.05, "r²SCAN+rVV10": 0.61, "rev-vdW-DF2": 0.44, "r²SCAN+rVV10 with spin–orbit coupling": 0.62}}, {"transition": "(0/-1)", "from_the_vacuum_eV": {"HSE06": -4.64, "screened hybrid": -4.64, "r²SCAN+rVV10": -4.65, "rev-vdW-DF2": -4.75, "r²SCAN+rVV10 with spin–orbit coupling": -4.63}, "above_the_valence_band_eV": {"HSE06": 1.49, "screened hybrid": 1.8, "r²SCAN+rVV10": 1.3, "rev-vdW-DF2": 1.11, "r²SCAN+rVV10 with spin–orbit coupling": 1.12}, "below_the_conduction_band_eV": {"HSE06": 0.49, "screened hybrid": 0.67, "r²SCAN+rVV10": 0.27, "rev-vdW-DF2": 0.19, "r²SCAN+rVV10 with spin–orbit coupling": 0.28}}], "agreement_of_the_methods": "HSE06, r²SCAN+rVV10 and rev-vdW-DF2 agree on the sign of the formation energy from the elements, and span 0.36 eV, or 19% of the largest. HSE06, screened hybrid, r²SCAN+rVV10 and rev-vdW-DF2 agree on its charge at mid-gap. From the vacuum, the 4 functionals' (+1/0) levels span 0.05 eV, or 3% of HSE06's gap. From the vacuum, the 4 functionals' (0/-1) levels span 0.11 eV, or 6% of HSE06's gap.", "states": [{"charge": 1, "method": "HSE06", "net_spin_μB": 0, "structure": "One Hf lies 0.11 Å along the normal and 0.48 Å sideways from a site of Pt, with 6 Se at 2.52, 2.62 (×2), 2.74 (×2) and 2.96 Å and 4 Pt at 3.29 (×2) and 3.71 (×2) Å. One H lies 1.36 Å beyond the sheet's outer plane of atoms, leaning from its nearest atom, with 1 Se at 1.48 Å. The Hf and the H are 4.17 Å apart.", "Bader_charges_e": ["Hf +2.08", "H -0.03"], "one_electron_levels_in_the_gap_eV": {"HSE06": ["1.91: empty, 59% on Se, 35% on Pt, 5% on Hf"], "r²SCAN+rVV10 with spin–orbit coupling": ["1.29 (×2): empty"]}, "charge_correction_eV": 0.76, "nearest_atoms": ["Hf -1.34 0.77 -0.12", "H 1.34 -0.77 2.68", "Se 0.92 -0.53 1.29", "Se -3.05 1.76 -1.68", "Se 0.97 1.60 -1.33", "Se -0.90 -1.64 -1.33", "Se -0.97 2.81 1.48", "Se -2.92 -0.57 1.48", "Pt 2.80 0.52 0.05", "Pt 0.95 -2.69 0.05", "Pt -2.78 3.73 -0.05", "Pt -4.62 0.55 -0.05", "Se 4.64 -0.53 1.35", "Se 2.78 -3.76 1.35", "Pt 0.91 3.72 0.03", "Pt -2.77 -2.65 0.03"], "next_states_found": [{"higher_by_eV": {"HSE06": 0.15}, "net_spin_μB": 0, "structure": "One Hf lies 0.29 Å along the normal and 0.48 Å sideways from a site of Pt, with 5 Se at 2.50, 2.63 (×2) and 2.68 (×2) Å and 4 Pt at 3.29 (×2) and 3.71 (×2) Å. From it, that site's other neighbours are 1 Se at 3.62 Å. One H lies 1.66 Å along the normal and 1.04 Å sideways from a site of Pt, with 1 Se at 1.49 Å. The sheet bends by 0.2 Å across the cell. The Hf and the H are 2.52 Å apart."}]}, {"charge": 0, "method": "HSE06", "net_spin_μB": 1, "structure": "One Hf lies 0.33 Å sideways from a site of Pt, with 6 Se at 2.58, 2.62, 2.66, 2.70, 2.72 and 2.86 Å and 3 Pt at 3.39, 3.46 and 3.62 Å. One H lies 1.27 Å beyond the sheet's outer plane of atoms, leaning from its nearest atom, with 1 Se at 1.48 Å. Of the host's atoms, these have drawn apart: Pt–Se from 2.50 to 3.07 Å. The Hf and the H are 3.43 Å apart.", "largest_moments_μB": ["Se 0.38", "Pt 0.35"], "Bader_charges_e": ["Hf +2.13", "H -0.09"], "one_electron_levels_in_the_gap_eV": {"HSE06": ["0.51: up, filled, 65% on Se, 32% on Pt", "1.76: down, empty, 57% on Se, 39% on Pt"], "r²SCAN+rVV10 with spin–orbit coupling": ["0.49: filled", "1.16: empty"]}, "nearest_atoms": ["Hf -1.12 -0.08 0.06", "H 1.12 0.08 2.65", "Se 1.00 -1.07 1.72", "Se -0.86 -2.44 -1.26", "Se -2.91 0.87 -1.53", "Se 1.04 0.81 -1.31", "Se -0.94 2.05 1.58", "Se -2.87 -1.45 1.51", "Se 2.82 1.88 1.37", "Pt 2.79 -0.27 0.13", "Pt -2.74 2.89 0.02", "Pt -4.57 -0.31 0.01", "Pt 0.94 2.90 0.08", "Pt -2.73 -3.51 0.04", "Pt 0.96 -3.59 -0.03"], "next_states_found": [{"higher_by_eV": {"HSE06": 0.18}, "net_spin_μB": 1, "structure": "One Hf lies 0.19 Å along the normal and 0.55 Å sideways from a site of Pt, with 6 Se at 2.48, 2.62 (×2), 2.74 (×2) and 3.12 Å and 3 Pt at 3.20, 3.26 and 3.72 Å. One H lies 1.32 Å beyond the sheet's outer plane of atoms, leaning from its nearest atom, with 1 Se at 1.48 Å. The Hf and the H are 4.43 Å apart."}]}, {"charge": -1, "method": "HSE06", "net_spin_μB": 0, "structure": "One Hf lies 0.06 Å along the normal and 0.42 Å sideways from a site of Pt, with 6 Se at 2.59, 2.69 (×3), 2.79 and 2.83 Å and 3 Pt at 3.20 and 3.51 (×2) Å. One H lies 1.35 Å beyond the sheet's outer plane of atoms, leaning from its nearest atom, with 1 Se at 1.49 Å. Of the host's atoms, these have drawn apart: Pt–Se from 2.50 to 3.18 Å. The sheet bends by 0.2 Å across the cell. The Hf and the H are 3.32 Å apart.", "Bader_charges_e": ["Hf +2.10", "H -0.10"], "one_electron_levels_in_the_gap_eV": {"HSE06": ["0.75: filled, 67% on Se, 27% on Pt"], "r²SCAN+rVV10 with spin–orbit coupling": ["0.07 (×2): filled", "0.64 (×2): filled"]}, "charge_correction_eV": 0.74, "nearest_atoms": ["Hf 0.93 -0.42 0.12", "H -0.93 0.42 2.74", "Se -0.95 -0.87 1.98", "Se 2.94 0.97 -1.23", "Se 1.12 2.09 1.42", "Se 1.19 -2.32 -1.61", "Se -0.82 1.06 -1.30", "Se 3.09 -1.25 1.47", "Se -2.58 2.18 1.41", "Pt -2.56 0.00 0.19", "Pt -0.62 -3.20 -0.17", "Pt 2.99 -3.25 -0.07", "Pt 2.96 3.11 0.07", "Pt 4.82 -0.07 0.07", "Pt -0.71 3.15 0.07"]}], "lowest_neutral_shapes_of_the_search": [{"method": "r²SCAN+rVV10, roughly, in the small cell", "above_the_lowest_eV": 0.0, "net_spin_μB": 1, "structure": "One Hf lies 0.39 Å sideways from a site of Pt, with 6 Se at 2.57, 2.60, 2.65, 2.69, 2.73 and 2.86 Å and 3 Pt at 3.32, 3.44 and 3.57 Å. One H lies 1.28 Å beyond the sheet's outer plane of atoms, leaning from its nearest atom, with 1 Se at 1.49 Å. Of the host's atoms, these have drawn apart: Pt–Se from 2.51 to 2.99 Å. The Hf and the H are 3.43 Å apart."}, {"method": "r²SCAN+rVV10, roughly, in the small cell", "above_the_lowest_eV": 0.01, "net_spin_μB": 1, "structure": "One Hf lies 0.12 Å along the normal and 0.52 Å sideways from a site of Pt, with 6 Se at 2.50, 2.60, 2.63, 2.71, 2.76 and 2.96 Å and 3 Pt at 3.18, 3.30 and 3.63 Å. One H lies 1.38 Å beyond the sheet's outer plane of atoms, leaning from its nearest atom, with 1 Se at 1.48 Å. The Hf and the H are 4.18 Å apart."}, {"method": "r²SCAN+rVV10, roughly, in the small cell", "above_the_lowest_eV": 0.06, "net_spin_μB": 1, "structure": "One Hf lies 0.29 Å sideways from a site of Pt, with 6 Se at 2.59, 2.64, 2.70, 2.72, 2.74 and 2.78 Å and 3 Pt at 3.41, 3.46 and 3.64 Å. One H lies 1.30 Å beyond the sheet's outer plane of atoms, leaning from its nearest atom, with 1 Se at 1.49 Å. Of the host's atoms, these have drawn apart: Pt–Se from 2.51 to 3.10 Å. The Hf and the H are 3.28 Å apart."}, {"method": "r²SCAN+rVV10, roughly, in the small cell", "above_the_lowest_eV": 0.07, "net_spin_μB": 1, "structure": "One Hf lies 0.13 Å along the normal and 0.50 Å sideways from a site of Pt, with 6 Se at 2.49, 2.60, 2.64, 2.68, 2.75 and 3.02 Å and 3 Pt at 3.23, 3.34 and 3.61 Å. One H lies 1.34 Å beyond the sheet's outer plane of atoms, leaning from its nearest atom, with 1 Se at 1.48 Å. The Hf and the H are 4.31 Å apart."}], "run_times": ["r²SCAN+rVV10 single point in our DFT code (36 atoms): 16 s on 4 vCPUs (AMD EPYC).", "r²SCAN+rVV10 rough relaxations of the search, up to eight in turn, in our DFT code, 19 runs (37 atoms): 229 to 2,238 s each on 4 vCPUs (AMD EPYC 9755).", "relaxations with a learned potential, and not DFT (37 atoms): 4 s on one shared H100.", "r²SCAN+rVV10 single point in our DFT code, 5 runs (75 to 76 atoms): 33 to 169 s each on 16 vCPUs (AMD EPYC, AMD EPYC 9755).", "r²SCAN+rVV10 relaxation in our DFT code, 14 runs (76 atoms): 123 to 619 s each on 16 vCPUs (AMD EPYC 9755, Intel Xeon 6975P-C).", "HSE06 single point in our DFT code (75 atoms): 195 s on 16 vCPUs (AMD EPYC).", "HSE06 relaxation in our DFT code, 9 runs (76 atoms): 16 to 29 s each on one H100.", "HSE06 search for a lower electronic state in our DFT code, 3 runs (76 atoms): 34 to 48 s each on one H100.", "r²SCAN+rVV10 search for a lower electronic state in our DFT code, 3 runs (76 atoms): 347 to 416 s each on 16 vCPUs (AMD EPYC 9755).", "screened hybrid single point in our DFT code (75 atoms): 23 s on one H200.", "screened hybrid single point with a search for a lower electronic state in our DFT code, 3 runs (76 atoms): 42 to 80 s each on one H100.", "rev-vdW-DF2 single point in our DFT code (75 atoms): 33 s on 16 vCPUs (AMD EPYC).", "rev-vdW-DF2 relaxation with a search for a lower electronic state in our DFT code, 3 runs (76 atoms): 119 to 353 s each on 16 vCPUs (AMD EPYC 9755).", "r²SCAN+rVV10 spin–orbit single point in our DFT code (75 atoms): 12 s on one H100.", "r²SCAN+rVV10 spin–orbit single point with a search for a lower electronic state in our DFT code, 3 runs (76 atoms): 19 to 38 s each on one H100."]}